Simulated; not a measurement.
{"formula": "Sr2Cu(HSeO3)2(SeO3)2", "space_group": "P-1", "property": "infrared spectrum", "method": {"name": "r²SCAN, from the harmonic vibrations at Γ and the Born charges, with those charges from Berry phases, and with the electronic permittivity in HSE06", "program": "dft", "known_error": "In our tests of r²SCAN on 200 measured infrared and Raman lines of 41 crystals, half of the frequencies were within 1.6% and nine in ten within 7%, soft ones worst, but no intensity was compared with a measurement; none of those tests was on a magnet."}, "notes": ["In our tests HSE06's electronic permittivity was 5% below the measured one in MnO, and 7 to 25% below PBEsol+U's in four oxides.", "By symmetry, the optical modes are 30Ag, seen in Raman spectra alone; and 30Au, seen in infrared spectra alone.", "Only a few kinds of bond are examined in naming a mode's motion, so it may also stretch others.", "The lines are at their harmonic, transverse frequencies. Stability away from Γ wasn't calculated. Intensities are areas, averaged over directions and for a mole of the formula as it's written. A relative one has the largest as 100, and is null where symmetry forbids the line. Only the main shares of the kinetic energy are given.", "Harmonic stretches of bonds to H lie several per cent above the real ones.", "The remaining notes are on the crystal's structure and ground state.", "r²SCAN can choose the wrong magnetic order, or give one to a crystal that really has none."], "caution": "The crystal's structure or ground state is in some doubt; see the notes after the results.", "structure": {"cell": {"a": 5.269, "b": 6.997, "c": 9.157, "alpha": 66.76, "beta": 75.6, "gamma": 80.44}, "sites": [["Sr", "2i", 0.1692, 0.1913, 0.5586], ["Cu", "1a", 0, 0, 0], ["H", "2i", 0.3691, 0.5966, 0.2423], ["Se", "2i", 0.1959, 0.5458, 0.778], ["Se", "2i", 0.3997, 0.0352, 0.185], ["O", "2i", 0.1277, 0.5301, 0.6147], ["O", "2i", 0.1323, 0.7952, 0.7549], ["O", "2i", 0.2034, 0.8689, 0.1708], ["O", "2i", 0.3058, 0.1117, 0.8374], ["O", "2i", 0.3361, 0.9625, 0.3877], ["O", "2i", 0.4459, 0.4514, 0.2787]], "relaxed_in": "r²SCAN", "starting_structure": "a calculated one from the Materials Project"}, "values": {"infrared_active_lines": 30, "strongest_line_cm-1": 3385, "its_intensity_km_per_mol": 3091, "total_intensity_km_per_mol": 11883, "highest_polar_longitudinal_frequency_cm-1": 3411, "lines": [{"frequency_cm-1": 76, "symmetry": "Ag", "relative_intensity": null, "raman_active": true, "kinetic_energy": "Se 48%, O 41%", "motion": "shifts HSeO₃ groups"}, {"frequency_cm-1": 78, "symmetry": "Ag", "relative_intensity": null, "raman_active": true, "kinetic_energy": "Se 45%, Sr 32%, O 22%"}, {"frequency_cm-1": 85, "symmetry": "Au", "relative_intensity": 1, "raman_active": false, "kinetic_energy": "Se 48%, O 32%, Cu 16%", "motion": "shifts HSeO₃ groups"}, {"frequency_cm-1": 89, "symmetry": "Ag", "relative_intensity": null, "raman_active": true, "kinetic_energy": "Se 51%, O 25%, Sr 23%"}, {"frequency_cm-1": 90, "symmetry": "Au", "relative_intensity": 0, "raman_active": false, "kinetic_energy": "Se 57%, O 26%"}, {"frequency_cm-1": 93, "symmetry": "Ag", "relative_intensity": null, "raman_active": true, "kinetic_energy": "Se 48%, O 41%", "motion": "shifts HSeO₃ groups"}, {"frequency_cm-1": 104, "symmetry": "Au", "relative_intensity": 2, "raman_active": false, "kinetic_energy": "Sr 35%, Cu 30%, O 20%"}, {"frequency_cm-1": 109, "symmetry": "Ag", "relative_intensity": null, "raman_active": true, "kinetic_energy": "O 44%, Sr 41%"}, {"frequency_cm-1": 109, "symmetry": "Au", "relative_intensity": 7, "raman_active": false, "kinetic_energy": "Sr 67%, O 20%"}, {"frequency_cm-1": 120, "symmetry": "Ag", "relative_intensity": null, "raman_active": true, "kinetic_energy": "Se 41%, O 33%, Sr 26%"}, {"frequency_cm-1": 130, "symmetry": "Ag", "relative_intensity": null, "raman_active": true, "kinetic_energy": "O 48%, Se 27%, Sr 25%"}, {"frequency_cm-1": 132, "symmetry": "Au", "relative_intensity": 1, "raman_active": false, "kinetic_energy": "O 85%", "motion": "turns HSeO₃ groups"}, {"frequency_cm-1": 144, "symmetry": "Ag", "relative_intensity": null, "raman_active": true, "kinetic_energy": "Se 48%, Sr 34%, O 18%"}, {"frequency_cm-1": 146, "symmetry": "Au", "relative_intensity": 0, "raman_active": false, "kinetic_energy": "Se 51%, O 29%, Sr 19%"}, {"frequency_cm-1": 154, "symmetry": "Ag", "relative_intensity": null, "raman_active": true, "kinetic_energy": "Se 40%, O 39%, Sr 21%"}, {"frequency_cm-1": 162, "symmetry": "Au", "relative_intensity": 2, "raman_active": false, "kinetic_energy": "O 39%, Se 30%, Cu 17%"}, {"frequency_cm-1": 163, "symmetry": "Ag", "relative_intensity": null, "raman_active": true, "kinetic_energy": "Sr 35%, Se 34%, O 31%"}, {"frequency_cm-1": 165, "symmetry": "Au", "relative_intensity": 4, "raman_active": false, "kinetic_energy": "O 36%, Sr 27%, Se 22%"}, {"frequency_cm-1": 171, "symmetry": "Ag", "relative_intensity": null, "raman_active": true, "kinetic_energy": "O 82%", "motion": "turns SeO₃ groups"}, {"frequency_cm-1": 177, "symmetry": "Au", "relative_intensity": 2, "raman_active": false, "kinetic_energy": "O 72%", "motion": "turns HSeO₃ groups"}, {"frequency_cm-1": 183, "symmetry": "Au", "relative_intensity": 1, "raman_active": false, "kinetic_energy": "O 50%, Cu 25%"}, {"frequency_cm-1": 187, "symmetry": "Ag", "relative_intensity": null, "raman_active": true, "kinetic_energy": "O 73%", "motion": "turns HSeO₃ groups"}, {"frequency_cm-1": 192, "symmetry": "Au", "relative_intensity": 2, "raman_active": false, "kinetic_energy": "O 50%, Sr 22%, Cu 20%"}, {"frequency_cm-1": 196, "symmetry": "Ag", "relative_intensity": null, "raman_active": true, "kinetic_energy": "O 77%, Sr 18%"}, {"frequency_cm-1": 217, "symmetry": "Au", "relative_intensity": 1, "raman_active": false, "kinetic_energy": "O 62%, Se 16%"}, {"frequency_cm-1": 266, "symmetry": "Au", "relative_intensity": 0, "raman_active": false, "kinetic_energy": "O 53%, Cu 27%, Se 19%", "motion": "turns SeO₃ groups"}, {"frequency_cm-1": 274, "symmetry": "Ag", "relative_intensity": null, "raman_active": true, "kinetic_energy": "O 92%", "motion": "turns SeO₃ groups"}, {"frequency_cm-1": 298, "symmetry": "Ag", "relative_intensity": null, "raman_active": true, "kinetic_energy": "O 89%", "motion": "turns SeO₃ groups"}, {"frequency_cm-1": 301, "symmetry": "Au", "relative_intensity": 12, "raman_active": false, "kinetic_energy": "O 62%, Cu 30%"}, {"frequency_cm-1": 312, "symmetry": "Au", "relative_intensity": 3, "raman_active": false, "kinetic_energy": "O 73%, Cu 17%"}, {"frequency_cm-1": 325, "symmetry": "Au", "relative_intensity": 17, "raman_active": false, "kinetic_energy": "O 79%"}, {"frequency_cm-1": 332, "symmetry": "Ag", "relative_intensity": null, "raman_active": true, "kinetic_energy": "O 87%", "motion": "bends HSeO₃ groups"}, {"frequency_cm-1": 366, "symmetry": "Ag", "relative_intensity": null, "raman_active": true, "kinetic_energy": "O 86%", "motion": "bends HSeO₃ groups"}, {"frequency_cm-1": 368, "symmetry": "Au", "relative_intensity": 3, "raman_active": false, "kinetic_energy": "O 86%", "motion": "bends HSeO₃ groups"}, {"frequency_cm-1": 380, "symmetry": "Au", "relative_intensity": 6, "raman_active": false, "kinetic_energy": "O 89%", "motion": "bends SeO₃ groups"}, {"frequency_cm-1": 388, "symmetry": "Ag", "relative_intensity": null, "raman_active": true, "kinetic_energy": "O 89%", "motion": "bends SeO₃ groups"}, {"frequency_cm-1": 414, "symmetry": "Ag", "relative_intensity": null, "raman_active": true, "kinetic_energy": "O 89%", "motion": "bends SeO₃ groups"}, {"frequency_cm-1": 426, "symmetry": "Au", "relative_intensity": 9, "raman_active": false, "kinetic_energy": "O 84%, Se 15%", "motion": "bends HSeO₃ groups"}, {"frequency_cm-1": 427, "symmetry": "Ag", "relative_intensity": null, "raman_active": true, "kinetic_energy": "O 84%", "motion": "bends HSeO₃ groups"}, {"frequency_cm-1": 477, "symmetry": "Au", "relative_intensity": 0, "raman_active": false, "kinetic_energy": "O 82%", "motion": "bends SeO₃ groups"}, {"frequency_cm-1": 524, "symmetry": "Ag", "relative_intensity": null, "raman_active": true, "kinetic_energy": "O 84%", "motion": "bends SeO₃ groups"}, {"frequency_cm-1": 543, "symmetry": "Au", "relative_intensity": 18, "raman_active": false, "kinetic_energy": "O 74%", "motion": "bends SeO₃ groups"}, {"frequency_cm-1": 557, "symmetry": "Ag", "relative_intensity": null, "raman_active": true, "kinetic_energy": "O 80%, Se 17%", "motion": "stretches Se–O"}, {"frequency_cm-1": 563, "symmetry": "Au", "relative_intensity": 8, "raman_active": false, "kinetic_energy": "O 79%, Se 15%", "motion": "stretches Se–O"}, {"frequency_cm-1": 627, "symmetry": "Ag", "relative_intensity": null, "raman_active": true, "kinetic_energy": "O 77%, Se 16%", "motion": "stretches Se–O antisymmetrically"}, {"frequency_cm-1": 634, "symmetry": "Au", "relative_intensity": 43, "raman_active": false, "kinetic_energy": "O 74%", "motion": "stretches Se–O antisymmetrically"}, {"frequency_cm-1": 694, "symmetry": "Au", "relative_intensity": 14, "raman_active": false, "kinetic_energy": "H 64%, O 31%", "motion": "bends HSeO₃ groups"}, {"frequency_cm-1": 696, "symmetry": "Ag", "relative_intensity": null, "raman_active": true, "kinetic_energy": "H 81%, O 16%", "motion": "bends HSeO₃ groups"}, {"frequency_cm-1": 734, "symmetry": "Au", "relative_intensity": 51, "raman_active": false, "kinetic_energy": "O 70%, H 19%", "motion": "stretches Se–O antisymmetrically"}, {"frequency_cm-1": 760, "symmetry": "Ag", "relative_intensity": null, "raman_active": true, "kinetic_energy": "O 85%", "motion": "stretches Se–O"}, {"frequency_cm-1": 801, "symmetry": "Au", "relative_intensity": 27, "raman_active": false, "kinetic_energy": "O 81%, Se 19%", "motion": "stretches Se–O antisymmetrically"}, {"frequency_cm-1": 818, "symmetry": "Ag", "relative_intensity": null, "raman_active": true, "kinetic_energy": "O 82%, Se 16%", "motion": "stretches Se–O"}, {"frequency_cm-1": 820, "symmetry": "Au", "relative_intensity": 17, "raman_active": false, "kinetic_energy": "O 88%", "motion": "stretches Se–O"}, {"frequency_cm-1": 839, "symmetry": "Ag", "relative_intensity": null, "raman_active": true, "kinetic_energy": "O 83%, Se 16%", "motion": "stretches Se–O"}, {"frequency_cm-1": 865, "symmetry": "Au", "relative_intensity": 19, "raman_active": false, "kinetic_energy": "O 87%", "motion": "stretches Se–O"}, {"frequency_cm-1": 869, "symmetry": "Ag", "relative_intensity": null, "raman_active": true, "kinetic_energy": "O 87%", "motion": "stretches Se–O symmetrically"}, {"frequency_cm-1": 1162, "symmetry": "Au", "relative_intensity": 11, "raman_active": false, "kinetic_energy": "H 93%", "motion": "bends HSeO₃ groups"}, {"frequency_cm-1": 1163, "symmetry": "Ag", "relative_intensity": null, "raman_active": true, "kinetic_energy": "H 93%", "motion": "bends HSeO₃ groups"}, {"frequency_cm-1": 3385, "symmetry": "Au", "relative_intensity": 100, "raman_active": false, "kinetic_energy": "H 94%", "motion": "stretches O–H"}, {"frequency_cm-1": 3390, "symmetry": "Ag", "relative_intensity": null, "raman_active": true, "kinetic_energy": "H 94%", "motion": "stretches O–H"}]}, "ground_state": {"method": "r²SCAN", "program": "dft", "energy_above_hull_meV_per_atom": 0, "magnetic_order": "antiferromagnetic"}, "notes_on_the_results": {"notes": ["The Born charges, as means over directions and each element's atoms, are 2.62 for Sr, 1.94 for Cu, 0.60 for H, 2.64 for Se and −1.58 for O. A line's dipole needn't follow from the mean Born charges, since their principal values run from 0.83 to 2.84 for Cu, from 0.27 to 1.21 for H, from 1.21 to 3.77 for Se and from −2.90 to −0.74 for O.", "The remaining notes are on the crystal's structure and ground state.", "Learned potentials relaxed some other structures of this formula and put them higher, and DFT didn't calculate them, so one may still be lower.", "Without a U, the gap in r²SCAN of a compound with moments on an open d shell can be several times too narrow."]}, "run_times": {"this_property": ["r²SCAN finite-difference Γ-point phonons with their ground state (42 atoms, 30 k-points, spin-polarised): 35 min on 16 vCPUs (AMD EPYC).", "r²SCAN single point with Berry-phase polarisation, 64 runs (42 atoms, 60 k-points, spin-polarised): 37 s to 4.8 min each on 16 vCPUs (AMD EPYC), summing to 99 min.", "HSE06 single point (42 atoms, 12 k-points, spin-polarised): 64 s on 16 vCPUs (AMD EPYC).", "HSE06 DFPT permittivity and Born charges with their ground state (42 atoms, 12 k-points, further k-points of its own for the field's response, spin-polarised): 14 min on 32 vCPUs (AMD EPYC).", "Together these used 44 vCPU-hours."]}}